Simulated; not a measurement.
{"formula": "SrCaMgSbAs", "space_group": "Cmc2_1", "property": "Bader charges", "method": {"name": "r²SCAN+rVV10, with Bader's analysis of the density", "program": "our DFT code", "known_error": "In our tests on over 100 crystals, our DFT code's and VASP's mean charges of an element differed by 0.01 e in the median, and by about 0.3 e at most, in perchlorates, where our DFT code's match a calculation with all the electrons."}, "notes": ["A Bader charge is not an oxidation state: in a salt it's usually smaller, and in an alloy it also counts how the atoms share the space.", "Our own script averages the atoms' charges, and gives any maximum of the density on a bond between two like atoms of a non-metal or metalloid to those atoms.", "The values leave out spin–orbit coupling.", "The remaining notes are on the crystal's structure and ground state.", "Without spin–orbit coupling, a narrow gap in r²SCAN+rVV10 of a compound of Sb, Te, Hg or Tl can be too wide as well as too narrow."], "values": {"mean_charges_e": {"Sr": 1.44, "Ca": 1.38, "Mg": 1.54, "Sb": -2.17, "As": -2.18}, "mean_basin_volumes_Å3": {"Sr": 21.5, "Ca": 14.6, "Mg": 7.3, "Sb": 56.1, "As": 43.0}}, "structure": {"cell": {"a": 4.539, "b": 17.746, "c": 7.073}, "sites": [["Sr", "4a", 0, 0.1913, 0], ["Ca", "4a", 0, 0.0207, 0.2808], ["Mg", "4a", 0, 0.4074, 0.1216], ["Sb", "4a", 0, 0.1713, 0.5107], ["As", "4a", 0, 0.4444, 0.4954]], "relaxed_in": "r²SCAN+rVV10", "starting_structure": "a calculated one from the Open Quantum Materials Database"}, "ground_state": {"method": "r²SCAN+rVV10", "program": "our DFT code", "energy_above_hull_meV_per_atom": 0, "magnetic_order": "none"}, "run_times": {"this_property": ["Our DFT code, r²SCAN+rVV10 single point with Bader charges (10 atoms, 160 k-points): 37 s on 4 vCPUs (AMD EPYC)."]}}